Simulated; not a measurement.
{"formula": "Ti4MnAl3", "space_group": "P4/mmm", "property": "optical response and colour of a metal", "method": {"name": "r²SCAN", "program": "dft", "known_error": "In our tests on 21 metals, its reflectance near 633 nm missed the measured one by 4 percentage points in the median, but by 19 to 28 in copper, TiN and AuAl₂, and in an earlier test by 38 in VN."}, "notes": ["The spectrum is that of independent particles, without local fields or spin–orbit coupling. The free electrons' damping isn't calculated, but taken as 0.1 eV. The transitions between bands are smeared by 0.1 eV, and their lifetimes, which would smooth peaks and dips, are left out.", "A reflectance is a flat surface's at normal incidence, and the colour is that of its mirror reflection in daylight. They and ε are means over polarisations. The film is free-standing and has that mean ε, and the sunlight is AM1.5G. The sphere is far smaller than the wavelength, and a value for a range is a mean over photon energy.", "These are the figures of the magnetic order that is given, and can change much with that order. The plasma energy and colour can be far off if the moments are false.", "The lowest plasmon is taken as the first energy at which ε₁ rises through zero with an ε₂ under 2, or under 5 if that zero is sharp. The strongest peak of energy loss can lie far higher. Over 8 eV ε₁ often grazes zero, so the plasmon can be many eV wide, and another zero could have counted. Its energy hasn't been tested against measurement."], "caution": "The crystal's structure or ground state is in some doubt; see the notes after the results.", "values": {"unscreened_plasma_energy_of_free_electrons_eV": 2.8, "least_unscreened_plasma_energy_over_polarisations_eV": 1.81, "polarisation_of_plasmon_and_onset": "across c", "lowest_plasmon_eV": 16.47, "interband_onset_eV": null, "reflectance_percent": {"450 nm": 53, "550 nm": 53, "633 nm": 52, "650 nm": 53}, "permittivity_at_633_nm": {"ε1": 4.8, "ε2": 22}, "interband_ε2": {"0.5 eV": 56, "0.75 eV": 41, "1 eV": 38, "1.25 eV": 30, "1.5 eV": 26, "2 eV": 22, "3 eV": 19, "5 eV": 7.5}, "colour_CIELAB": {"L*": 78, "a*": 0, "b*": 0, "C*": 0}, "sunlight_absorbed_by_an_opaque_piece_percent": 44, "daylight_through_a_10_nm_film_percent": 20, "width_of_hyperbolic_range_eV": 0.0, "absorption_of_a_small_sphere_in_water_um2_per_um3": {"400 to 700 nm": 12, "700 to 1350 nm": 4.6}, "mean_interband_ε2_from_800_to_2500_nm": 37}, "structure": {"cell": {"a": 2.977, "c": 13.879}, "sites": [["Ti", "2g", 0, 0, 0.1006], ["Ti", "2g", 0, 0, 0.3639], ["Mn", "1c", 0.5, 0.5, 0], ["Al", "1d", 0.5, 0.5, 0.5], ["Al", "2h", 0.5, 0.5, 0.2328]], "relaxed_in": "r²SCAN", "starting_structure": "a calculated one from the Alexandria database"}, "ground_state": {"method": "r²SCAN", "program": "dft", "energy_above_hull_meV_per_atom": 72, "magnetic_order": "ferrimagnetic", "kind_of_order_is_decided_in_this_method": false}, "notes_on_the_results": {"notes": ["The free electrons' plasma energy is 2.80 eV (3.2 across c and 1.8 along c). The plasmon is given for light polarised across c, where the crystal conducts best. That polarisation's ε₁ first rises through zero at 0.71 eV, but with an ε₂ of 45 that is too damped to count as a plasmon. The lowest zero that is sharp, or has little loss, is the plasmon at 16.47 eV.", "Up to 8 eV, the mean ε₂ of the transitions between bands has a local peak of 11 at 6.6 eV. For light polarised across c, the ε₂ of the transitions between bands is already over 1 at 0.3 eV, the lowest energy that is looked at, so no onset is given. A clear window, in which it stays under 1 just above the plasmon, is looked for only where the plasmon lies under 5 eV.", "The absorption of a small sphere of it in water has no strong, clear peak between 0.5 and 5 eV, but rises to 68 μm² per μm³ by 5 eV. The sphere's plasmon needs ε₁ near −3.5 and a small ε₂.", "From 5.76 eV to 6.42 eV, ε₁ is negative for one polarisation and positive for another, and that is the widest of several such stretches. But to count as hyperbolic it has to be larger in size than ε₂ in both, and no such range is 0.05 eV wide. Within that stretch it comes nearest at 6.13 eV, where ε is 0.63 + 8.5i across c and −0.54 + 7.3i along c.", "The remaining notes are on the crystal's structure and ground state.", "The magnetic order is undecided, since the lowest states are too close to rank with confidence. DFT often gives a metal weak moments that the real one lacks, so this one's may not be real."]}, "run_times": {"this_property": ["r²SCAN single point with independent-particle optics (8 atoms, 784 k-points, 100 bands, k·p interpolation between the k-points, spin-polarised): 2.5 min on 4 vCPUs (AMD EPYC)."]}}